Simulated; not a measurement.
{"formula": "Y2MnO2Se2", "space_group": "C2/m", "property": "band gap", "method": {"name": "HSE06, without phonons or spin–orbit coupling", "program": "dft", "known_error": "In our tests on 44 magnetic insulators of 3d metals, HSE06 missed the measured gap, mostly an edge of absorption, by 0.7 eV on average, and was usually too wide."}, "notes": ["Whether the gap is direct is judged in the zone of the magnetic cell, which is twice as large as the crystal's primitive cell and folds its bands.", "Excitations within a partly filled d shell can absorb light far below this gap.", "The remaining notes are on the crystal's structure and ground state.", "r²SCAN can choose the wrong magnetic order, or give one to a crystal that really has none."], "caution": "The crystal's structure or ground state is in some doubt; see the notes after the results.", "values": {"band_gap_eV": 2.84, "gap_type": "indirect", "least_direct_gap_eV": 2.88}, "structure": {"cell": {"a": 11.307, "b": 3.773, "c": 6.975, "beta": 122.05}, "sites": [["Y", "4i", 0.1912, 0, 0.7504], ["Mn", "2a", 0, 0, 0], ["O", "4i", 0.2007, 0, 0.0827], ["Se", "4i", 0.4332, 0, 0.6671]], "relaxed_in": "r²SCAN", "starting_structure": "a calculated one from the Alexandria database"}, "ground_state": {"method": "r²SCAN", "program": "dft", "energy_above_hull_meV_per_atom": 72, "band_gap_eV": 1.9, "magnetic_order": "antiferromagnetic"}, "notes_on_the_results": {"notes": ["The remaining notes are on the crystal's structure and ground state.", "Another structure of this formula, one built by analogy with a form of Ce₂MnO₂Se₂, in space group P-4m2, lies 55 meV per atom below the crystal."]}, "run_times": {"this_property": ["HSE06 single point with band energies (14 atoms, 36 k-points, bands at 9 k-points, spin-polarised): 63 s on 16 vCPUs (Intel Xeon)."]}}